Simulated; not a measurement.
{"formula": "RhTc2O8", "space_group": "C2/m", "property": "band gap", "method": {"name": "HSE06, without phonons or spin–orbit coupling", "program": "dft", "known_error": "We have no test on such magnets, and in our tests on 44 magnetic insulators of 3d metals HSE06 missed the measured gap by 0.7 eV on average."}, "notes": ["Whether the gap is direct is judged in the zone of the magnetic cell, which is twice as large as the crystal's primitive cell and folds its bands.", "In our tests on eight semiconductors of Ru or Ir, HSE06's gaps were 0.3 eV wider than measured on average, and r²SCAN's were the nearer in six.", "An atomic sphere holds only a third to three quarters of a 4d or 5d ion's spin.", "The remaining notes are on the crystal's structure and ground state.", "r²SCAN+rVV10 can choose the wrong magnetic order, or give one to a crystal that really has none."], "caution": "Some of these results are doubtful; see the notes after them.", "structure": {"cell": {"a": 9.247, "b": 5.815, "c": 5.181, "beta": 92.99}, "sites": [["Rh", "2a", 0, 0, 0], ["Tc", "4i", 0.3421, 0, 0.3133], ["O", "4i", 0.1529, 0, 0.297], ["O", "4i", 0.3867, 0, 0.639], ["O", "8j", 0.1148, 0.2368, 0.8271]], "relaxed_in": "r²SCAN+rVV10", "starting_structure": "a calculated one from the Alexandria database"}, "values": {"band_gap_eV": 0.32, "gap_type": "direct", "least_direct_gap_eV": 0.32, "sizes_of_the_largest_moments_within_atomic_spheres_μB": {"Rh": 0.2, "Tc": 0.15}}, "ground_state": {"method": "r²SCAN+rVV10", "program": "dft", "energy_above_hull_meV_per_atom": 58, "band_gap_eV": 0.06, "magnetic_order": "antiferromagnetic", "kind_of_order_is_decided_in_this_method": false}, "notes_on_the_results": {"notes": ["HSE06 can hold up moments and open a false gap in a compound of a 4d or 5d metal that is really a metal, as many ruthenates and molybdates are.", "The remaining notes are on the crystal's structure and ground state.", "The crystal's relaxation began in space group P-3m1 with 11 atoms in the primitive cell, and didn't keep that symmetry.", "The magnetic order is undecided, since the lowest states are too close to rank with confidence."]}, "run_times": {"this_property": ["HSE06 single point with band energies, 4 runs (22 atoms, 32 k-points, spin-polarised): from 68 s to 88 s (both of those: bands at 7 k-points) on 16 vCPUs (Intel Xeon), summing to 5.3 min.", "PBEsol+U single point, 6 runs (22 atoms, 8 k-points, spin-polarised): 8 to 16 s each on 4 vCPUs (Intel Xeon), summing to 70 s.", "PBEsol+U search for the lowest filling of the orbitals (22 atoms, 8 k-points, spin-polarised, light settings): 4.0 min on 4 vCPUs (Intel Xeon).", "Together these used 1.8 vCPU-hours."]}}